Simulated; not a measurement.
{"formula": "SrZnFe(PO4)2", "space_group": "P-1", "property": "effective masses", "method": {"name": "r²SCAN+U without spin–orbit coupling or phonons, as the bare bands' conductivity masses, averaged over each edge's carriers at 300 K", "program": "The DFT code and BoltzTraP2 26.3.1"}, "notes": ["A carrier's mass is the harmonic mean over directions.", "The distance to the next band is the least at one k-point, among the states within 0.1 eV of the edge.", "The moments are held in their order, which a real crystal may have lost at 300 K. Another order, even of nearly the same energy, can halve or double a heavy mass.", "Values are capped at 50 mₑ. A heavier mass is only rough, and the interpolation's noise can make it far too light.", "These masses can depend strongly on the U, and with the same U two codes differed by a quarter in one of our tests. Real carriers in such a crystal may hop as small polarons, which are left out.", "The remaining notes are on the crystal's structure and ground state.", "In our tests on oxides, the gap in r²SCAN with a U missed measured ones by 0.5 eV on average, and was about as often too wide as too narrow.", "r²SCAN+U can choose the wrong magnetic order, or give one to a crystal that really has none."], "caution": "Some of these results are doubtful; see the notes after them.", "structure": {"cell": {"a": 5.466, "b": 6.814, "c": 9.399, "alpha": 107.44, "beta": 105.84, "gamma": 98.02}, "sites": [["Sr", "2i", 0.1946, 0.2478, 0.4498], ["Zn", "2i", 0.3543, 0.2454, 0.86], ["Fe", "2i", 0.0721, 0.786, 0.9448], ["P", "2i", 0.1655, 0.6913, 0.2721], ["P", "2i", 0.4581, 0.7775, 0.7989], ["O", "2i", 0.0217, 0.3041, 0.8869], ["O", "2i", 0.1027, 0.8475, 0.4034], ["O", "2i", 0.1017, 0.4645, 0.2698], ["O", "2i", 0.262, 0.9244, 0.8094], ["O", "2i", 0.2574, 0.0857, 0.1389], ["O", "2i", 0.389, 0.6315, 0.6298], ["O", "2i", 0.4262, 0.6586, 0.9144], ["O", "2i", 0.4555, 0.7581, 0.286]], "relaxed_in": "r²SCAN+U (U = 2.5 eV on Fe)", "starting_structure": "a calculated one from the Materials Project"}, "values": {"electron_mass_mₑ": 0.87, "electron_masses_by_direction_mₑ": {"at 18° from a": 0.74, "at 10° from [01−1]": 0.9, "at 15° from [111]": 1.0}, "electron_density_of_states_mass_mₑ": 0.74, "effective_density_of_conduction_states_at_300_K_per_cm3": 1.6e+19, "distance_to_the_next_conduction_band_of_its_spin_eV": 0.1, "hole_mass_mₑ": "over 50", "hole_masses_by_direction_mₑ": {"at 18° from [110]": "over 50", "at 16° from a": "over 50", "normal to the ab plane": "over 50"}, "hole_density_of_states_mass_mₑ": 22, "effective_density_of_valence_states_at_300_K_per_cm3": 2.6e+21, "distance_to_the_next_valence_band_of_its_spin_eV": 0.19}, "ground_state": {"method": "r²SCAN+U", "program": "dft", "energy_above_hull_meV_per_atom": 9, "magnetic_order": "antiferromagnetic"}, "notes_on_the_results": {"notes": ["Holes: 450 mₑ at 18° from [110], 870 at 16° from a and 21000 normal to the ab plane, with a harmonic mean of 880. Their density-of-states mass, with all bands and valleys, is 22.1 mₑ. At the edge's own wavevector, the next band of its spin lies 0.21 eV lower. Among the states within 0.1 eV of the edge, that vertical distance falls to about 0.19 eV.", "The magnetic cell is twice as large as the crystal's primitive cell. That folds the bands, so the next band can be the same one, brought from another wavevector."], "on_the_method": {"known_error": "We have no test on magnets or on bands as narrow as its holes', whose masses depend strongly on the functional and the U, and whose real carriers often hop as small polarons."}}, "run_times": {"this_property": ["r²SCAN+U single point with band energies, 5 runs (52 atoms, 80 k-points, spin-polarised): from 2.0 min (bands at 51 k-points) to 6.1 min (bands at 320 k-points) on 16 vCPUs (AMD EPYC), summing to 19 min.", "BoltzTraP2, band interpolation and Boltzmann transport (52 atoms, 14 bands, 235 irreducible k-points): 6 s on 4 vCPUs (AMD EPYC).", "Together these used 5.0 vCPU-hours."]}}